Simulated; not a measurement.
{"formula": "Y10Al4Ge11", "space_group": "C2/m", "property": "electric field gradients and quadrupole couplings", "method": {"name": "r²SCAN", "program": "dft", "known_error": "In our tests on 74 crystals, 83 quadrupole couplings of various elements lay typically 10% from the measured ones, and within 25% four times in five, though small ones can be far off."}, "notes": ["The gradients are for atoms at rest. Vzz is the tensor's principal value of largest size. A coupling is the size of eQVzz/h, for the isotope's tabulated quadrupole moment Q (Stone, IAEA, INDC(NDS)-0833, 2021). A site's number counts its element's sites in the structure's order."], "caution": "Some of these results are doubtful; see the notes after them.", "values": {"sites": {"Y1": {"Vzz_1e21_V_per_m2": 2.41, "asymmetry": 0.76}, "Y2": {"Vzz_1e21_V_per_m2": -1.78, "asymmetry": 0.78}, "Y3": {"Vzz_1e21_V_per_m2": 1.64, "asymmetry": 0.98}, "Y4": {"Vzz_1e21_V_per_m2": -1.76, "asymmetry": 0.52}, "Y5": {"Vzz_1e21_V_per_m2": -1.89, "asymmetry": 0.74}, "Al1": {"Vzz_1e21_V_per_m2": -2.21, "asymmetry": 0.58, "Vzz_axis": "at 90° to its shortest bond (to Ge)", "isotope": "27Al", "quadrupole_coupling_size_MHz": 7.84, "highest_NQR_line_MHz": 2.23}, "Al2": {"Vzz_1e21_V_per_m2": -2.14, "asymmetry": 0.58, "Vzz_axis": "at 88° to its shortest bond (to Ge)", "isotope": "27Al", "quadrupole_coupling_size_MHz": 7.6, "highest_NQR_line_MHz": 2.16}, "Ge1": {"Vzz_1e21_V_per_m2": -18.8, "asymmetry": 0.79, "isotope": "73Ge", "quadrupole_coupling_size_MHz": 89.0, "highest_NQR_line_MHz": 14.1}, "Ge2": {"Vzz_1e21_V_per_m2": 11.3, "asymmetry": 0.67, "isotope": "73Ge", "quadrupole_coupling_size_MHz": 53.7, "highest_NQR_line_MHz": 8.62}, "Ge3": {"Vzz_1e21_V_per_m2": 9.87, "asymmetry": 0.98, "isotope": "73Ge", "quadrupole_coupling_size_MHz": 46.8, "highest_NQR_line_MHz": 7.15}, "Ge4": {"Vzz_1e21_V_per_m2": 11.1, "asymmetry": 0.7, "isotope": "73Ge", "quadrupole_coupling_size_MHz": 52.6, "highest_NQR_line_MHz": 8.41}, "Ge5": {"Vzz_1e21_V_per_m2": 12.8, "asymmetry": 0.99, "isotope": "73Ge", "quadrupole_coupling_size_MHz": 60.5, "highest_NQR_line_MHz": 9.23}, "Ge6": {"Vzz_1e21_V_per_m2": 11.3, "asymmetry": 0.68, "isotope": "73Ge", "quadrupole_coupling_size_MHz": 53.5, "highest_NQR_line_MHz": 8.57}}}, "structure": {"cell": {"a": 10.571, "b": 4.085, "c": 25.057, "beta": 98.52}, "sites": [["Y", "4i", 0.0921, 0, 0.1441], ["Y", "4i", 0.1293, 0, 0.4579], ["Y", "4i", 0.26, 0, 0.7411], ["Y", "4i", 0.3481, 0, 0.0565], ["Y", "4i", 0.4811, 0, 0.3432], ["Al", "4i", 0.1945, 0, 0.5995], ["Al", "4i", 0.4159, 0, 0.2025], ["Ge", "2a", 0, 0, 0], ["Ge", "4i", 0.0278, 0, 0.2584], ["Ge", "4i", 0.1916, 0, 0.8545], ["Ge", "4i", 0.1952, 0, 0.3443], ["Ge", "4i", 0.3638, 0, 0.9386], ["Ge", "4i", 0.4155, 0, 0.4569]], "relaxed_in": "r²SCAN", "starting_structure": "a guess, made by putting other elements into another crystal's structure, and relaxing or resizing it with learned potentials"}, "ground_state": {"method": "r²SCAN", "program": "dft", "energy_above_hull_meV_per_atom": 10, "magnetic_order": "none"}, "notes_on_the_results": {"notes": ["By Löwdin's projections, Al1's p orbital along the axis of Vzz holds 0.94 electrons, and the two across it 0.64 each on average; Al2's p orbital along the axis of Vzz holds 0.94 electrons, and the two across it 0.65 each on average. These counts move charge from anions to cations, so they compare only between sites with like neighbours, and to about 0.03 electron. In our tests such counts followed large changes of a gradient, but not always those of about 10%.", "At Y1, Y2, Y3, Y4, Y5, Ge1, Ge2, Ge3, Ge4, Ge5 and Ge6, a coarser mesh of k-points may change the gradient by up to a quarter, or by 0.04 × 10²¹ V/m² where it is small.", "Where the asymmetry is near 1, Vzz's sign and axis say little."]}, "run_times": {"this_property": ["r²SCAN single point with electric field gradients, 2 runs (25 atoms): 16 s (120 k-points) and 28 s (216 k-points) on 16 vCPUs (AMD EPYC).", "r²SCAN single point (25 atoms, 192 k-points): 39 s on 16 vCPUs (AMD EPYC).", "Together these used 22 vCPU-minutes."]}}